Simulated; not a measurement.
{"formula": "CoNiSi4", "space_group": "R-3m", "property": "phonon spectrum", "method": {"name": "harmonic phonons by finite displacements in r²SCAN", "program": "The DFT code for the forces and phonopy 4.13 for the interpolation, with our own scripts for the force constants and sums", "known_error": "In our tests on crystals that r²SCAN makes metals without moments, the entropy at 298 K was typically 2% from the measured one and at worst 13% too low (13 crystals), the highest optical frequency at Γ, without any longitudinal shift, typically 4% and at worst 14% (14), and the zone's boundary wasn't tested."}, "notes": ["The force constants are from frozen waves at 8 distinct wavevectors, on a superlattice that is at least 15 Å across.", "The electrons are smeared by 0.15 eV, which weakens any anomaly that comes from the Fermi surface.", "The sums over the modes are given whether or not the crystal survives to each temperature, and leave out anharmonicity, thermal expansion and the electrons' part.", "The k-points can move a metal's low modes far: in our tests a denser mesh raised one by half in one metal, and made a large imaginary one real in another.", "An instability that the Fermi surface causes between the calculated wavevectors could be missed, as could a weak one to a uniform strain.", "The Debye temperature is that of a Debye spectrum with the same mean frequency, and can lie far from the usual one, which rests on the sound waves.", "The dispersion's lines are in the reciprocal axes of the conventional cell, and run from Γ up to the wave that doubles the primitive cell. A point with * is interpolated, which is least sure for the lowest branches, and can make a real mode imaginary.", "Wavevectors q are in the reciprocal axes of the conventional cell."], "values": {"has_imaginary_modes": false, "highest_frequency_cm-1": 437, "optical_frequencies_at_gamma_cm-1": [123, 123, 302, 316, 316, 341, 341, 348, 350, 356, 356, 369, 378, 378, 398], "frequencies_at_zone_boundary_cm-1": {"q = (0, 0, 3/2)": [89, 89, 94, 94, 202, 203, 319, 319, 326, 334, 334, 356, 365, 365, 373, 373, 381, 427], "q = (0, 1/2, 1)": [121, 121, 194, 198, 274, 278, 282, 290, 320, 322, 325, 363, 369, 372, 390, 406, 409, 437], "q = (1/2, 0, 1/2)": [147, 179, 206, 211, 262, 289, 291, 292, 305, 307, 330, 335, 378, 384, 392, 403, 413, 419]}, "dispersion_cm-1": {"(ζ, 0, 0)": {"ζ = 0": [0, 0, 0, 123, 123, 302, 316, 316, 341, 341, 348, 350, 356, 356, 369, 378, 378, 398], "ζ = 3/8*": [126, 140, 180, 243, 260, 272, 282, 290, 314, 318, 332, 348, 372, 373, 394, 403, 405, 422], "ζ = 3/4": [128, 131, 144, 198, 208, 252, 292, 302, 315, 323, 328, 363, 367, 375, 382, 392, 413, 419], "ζ = 9/8*": [73, 102, 129, 140, 159, 251, 310, 312, 316, 345, 346, 351, 351, 366, 370, 385, 399, 420], "ζ = 3/2": [121, 121, 194, 198, 274, 278, 282, 290, 320, 322, 325, 363, 369, 372, 390, 406, 409, 437]}, "(ζ, ζ, 0)": {"ζ = 0": [0, 0, 0, 123, 123, 302, 316, 316, 341, 341, 348, 350, 356, 356, 369, 378, 378, 398], "ζ = 1/6*": [101, 137, 187, 195, 232, 273, 290, 295, 317, 332, 351, 355, 363, 370, 372, 392, 410, 416], "ζ = 1/4": [139, 201, 230, 237, 252, 271, 273, 286, 304, 319, 352, 361, 365, 376, 382, 393, 417, 418], "ζ = 1/3*": [163, 187, 225, 249, 275, 276, 289, 290, 295, 310, 341, 358, 360, 382, 394, 401, 408, 415], "ζ = 1/2": [121, 121, 194, 198, 274, 278, 282, 290, 320, 322, 325, 363, 369, 372, 390, 406, 409, 437]}, "(0, 0, ζ)": {"ζ = 0": [0, 0, 0, 123, 123, 302, 316, 316, 341, 341, 348, 350, 356, 356, 369, 378, 378, 398], "ζ = 3/8*": [23, 23, 55, 122, 122, 295, 316, 316, 337, 340, 340, 358, 358, 359, 367, 378, 378, 404], "ζ = 3/4*": [47, 47, 108, 117, 117, 274, 317, 317, 329, 337, 337, 361, 361, 362, 371, 376, 376, 415], "ζ = 9/8*": [71, 71, 108, 108, 157, 242, 318, 318, 326, 335, 335, 358, 364, 364, 374, 374, 378, 423], "ζ = 3/2": [89, 89, 94, 94, 202, 203, 319, 319, 326, 334, 334, 356, 365, 365, 373, 373, 381, 427]}}, "density_of_states": {"bin_width_cm-1": 25, "percent_of_modes": [0, 0, 0, 1, 3, 5, 4, 5, 4, 3, 5, 12, 13, 8, 13, 11, 11, 2]}, "mean_frequency_cm-1": 301, "mean_frequency_by_element_cm-1": {"Co": 264, "Ni": 238, "Si": 326}, "debye_temperature_of_the_mean_frequency_K": 578, "widest_gap_cm-1": 0, "zero_point_energy_meV_per_atom": 56.0, "vibrational_free_energy_meV_per_atom": {"50 K": 56, "100 K": 55, "200 K": 47, "298 K": 31, "600 K": -56, "1000 K": -230}, "vibrational_entropy_J_per_K_mol_atoms": {"50 K": 0.6, "100 K": 3.3, "200 K": 11.8, "298 K": 19.4, "600 K": 35.2, "1000 K": 47.5}, "isochoric_heat_capacity_J_per_K_mol_atoms": {"50 K": 1.6, "100 K": 7.4, "200 K": 17.0, "298 K": 20.8, "600 K": 23.8, "1000 K": 24.5}, "isochoric_specific_heat_at_298_K_J_per_g_K": 0.542, "mean_on_site_force_constant_N_per_m": {"Co": 275, "Ni": 223, "Si": 186}, "rms_displacement_along_one_axis_at_298_K_Å": {"Co": 0.06, "Ni": 0.064, "Si": 0.066}, "rms_displacement_along_one_axis_at_0_K_Å": {"Co": 0.036, "Ni": 0.038, "Si": 0.045}, "rms_displacement_by_axis_at_298_K_Å": {"Co": {"c": 0.061, "perpendicular to c": 0.059}, "Ni": {"c": 0.062, "perpendicular to c": 0.065}, "Si": {"c": 0.065, "perpendicular to c": 0.066}}}, "structure": {"cell": {"a": 3.772, "c": 18.473}, "sites": [["Co", "3a", 0, 0, 0], ["Ni", "3b", 0, 0, 0.5], ["Si", "6c", 0, 0, 0.1232], ["Si", "6c", 0, 0, 0.373]], "relaxed_in": "r²SCAN", "starting_structure": "a calculated one from the Materials Project"}, "ground_state": {"method": "r²SCAN", "program": "dft", "energy_above_hull_meV_per_atom": 0, "magnetic_order": "none"}, "notes_on_the_results": {"notes": ["The zone's boundary is listed only where a wave doubles the cell. The softest mode there has 60% of its kinetic energy on Ni and 40% on Si, and moves the atoms mostly perpendicular to c. Ni moves furthest.", "The spectrum has no gap wider than 6 cm⁻¹."]}, "run_times": {"this_property": ["r²SCAN single point (6 atoms, 1,600 k-points): 14 s on 4 vCPUs (AMD EPYC).", "r²SCAN single point, 47 runs: from 17 s (6 atoms, 1,600 k-points) to 85 s (24 atoms, 400 k-points) on 16 vCPUs (AMD EPYC), summing to 37 min.", "phonopy, phonon spectrum and thermal properties from given force constants (6 atoms): 2 s on 4 vCPUs (AMD EPYC).", "phonopy, phonon density of states from given force constants (6 atoms): 2 s on 4 vCPUs (AMD EPYC).", "phonopy, phonon dispersion from given force constants (6 atoms): 2 s on 4 vCPUs (AMD EPYC).", "Together these used 10 vCPU-hours."]}}